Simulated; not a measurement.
{"formula": "CaReN3", "space_group": "C2/c", "property": "orbital make-up of the electronic states", "method": {"name": "r²SCAN, with Löwdin's projections of the states", "program": "our DFT code", "known_error": "In our tests on 61 crystals, our DFT code and VASP agreed within 0.05 eV on a centre and 1 point on a share nine times in ten, but another choice of orbitals often changes a share by 10 to 60% of itself, and typically moves a centre by 0.1 eV, or by 0.3 for an early metal's d and 0.7 for a metal's p."}, "notes": ["Our DFT code projects the states on free atoms' orbitals, made orthogonal by Löwdin's method, and our own script averages over energy, so counts and shares are approximate.", "A shell's centre is the mean energy of the middle 80% of its filled states, over all its element's atoms, and its marks are the means around their 10% and 90% points. Its count includes its share of the bonds, so a formally empty shell has one too.", "What a shell has below the lowest energy that is counted, as in the 2s bands of N, O and F, is left out, so its count can be short.", "Energies are from the valence-band top, and states are counted down to −12 eV. A shell may have gaps between its marks, so its centre is a mean and needn't be a level. Weight in a distant band can pull a mark far out, and the centre too.", "The shares of the highest filled and the lowest empty state are means over any states that are degenerate with them. Those within 0.3 eV can differ, since a flatter band nearby can outweigh that state.", "The rest of the states lies in shells that aren't named, such as most elements' outer s, or in no orbital, as between the atoms. Most metals' empty p shells aren't projected on, so their neighbours' counts and shares take in part of that weight.", "The empty d shell of Ca is projected on for the shares, and not for the counts.", "The d shell of Ca is wide enough to take in part of the neighbours' states, so its weight in the filled states can be too high.", "These states are calculated without spin–orbit coupling, which would split Re 5d.", "The remaining notes are on the crystal's structure and ground state.", "The gap in r²SCAN is typically 20 to 30% too narrow, by our tests."], "values": {"filled_shells": {"Re 5d": {"electrons_per_atom": 4.2, "centre_eV": -4.19, "lower_mark_eV": -5.6, "upper_mark_eV": -2.6}, "N 2p": {"electrons_per_atom": 4.1, "centre_eV": -2.33, "lower_mark_eV": -5.0, "upper_mark_eV": -0.3}}, "shares_within_0.3_eV_of_the_valence_band_top_percent": {"N 2p": 92, "Ca 3d": 4, "Re 5d": 1, "the rest": 3}, "shares_within_0.3_eV_of_the_conduction_band_bottom_percent": {"Re 5d": 46, "N 2p": 41, "Ca 3d": 7, "the rest": 6}, "shares_of_the_highest_filled_state_percent": {"N 2p": 96, "Ca 3d": 1, "Re 5d": 1, "the rest": 2}, "shares_of_the_lowest_empty_state_percent": {"Re 5d": 46, "N 2p": 37, "Ca 3d": 8, "the rest": 9}}, "structure": {"cell": {"a": 10.902, "b": 9.774, "c": 6.191, "beta": 110.21}, "sites": [["Ca", "4e", 0, 0.0865, 0.25], ["Ca", "4e", 0, 0.6994, 0.25], ["Re", "8f", 0.2095, 0.4109, 0.2347], ["N", "8f", 0.1193, 0.1087, 0.6608], ["N", "8f", 0.1358, 0.2524, 0.1654], ["N", "8f", 0.1494, 0.4958, 0.4544]], "relaxed_in": "r²SCAN", "starting_structure": "a calculated one from the Materials Project"}, "ground_state": {"method": "r²SCAN", "program": "our DFT code", "energy_above_hull_meV_per_atom": 0, "magnetic_order": "none"}, "run_times": {"this_property": ["Our DFT code, r²SCAN single point with density of states, 2 runs (20 atoms, 80 k-points, 640-point k-mesh for the density of states): 52 s each on 16 vCPUs (Intel Xeon).", "Of these, the runs added for the analysis of the shells (methods run: r²SCAN) used 14 vCPU-minutes.", "Of these, the runs added for the analysis of the band edges (methods run: r²SCAN) used 14 vCPU-minutes.", "A calculation may also rest on runs that weren't added for it."]}}